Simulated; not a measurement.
{"formula": "TaFe2", "space_group": "P6_3/mmc", "property": "relaxed structure and ground state", "method": {"name": "revPBE", "program": "dft", "in_general": "The crystal is relaxed with density functional theory in a plane-wave PAW code, using revPBE, a GGA functional, with spin. DFT starts from a learned potential's guess (PET-MAD or PET-OMat) where that lies near the starting structure, and from the starting structure too where the guess goes far. A few collinear magnetic orders are tried wherever a moment survives, and the relaxation keeps the starting symmetry unless such an order lowers it. All this is at 0 K, for perfectly ordered crystals, without zero-point energy, spin–orbit coupling, a Hubbard U or long-range dispersion forces."}, "caution": "Some of these results are doubtful; see the notes after them.", "structure": {"cell": {"a": 4.812, "c": 7.931}, "sites": [["Ta", "4f", "1/3", "2/3", 0.0635], ["Fe", "2a", 0, 0, 0], ["Fe", "6h", 0.8306, 0.6612, 0.25]], "relaxed_in": "revPBE", "starting_structure": "a calculated one from the Materials Project", "before_relaxation": {"space_group": "P6_3/mmc", "cell": {"a": 4.865, "c": 7.906}, "sites": [["Ta", "4f", "1/3", "2/3", 0.0577], ["Fe", "2a", 0, 0, 0], ["Fe", "6h", 0.8307, 0.6614, 0.25]]}}, "values": {"volume_Å3_per_atom": 13.25, "density_g_per_cm3": 12.22, "formation_energy_eV_per_atom": -0.197, "band_gap_eV": 0.0, "magnetic_order": "ferrimagnetic", "net_spin_moment_μB_per_formula_unit": 0.93, "largest_atomic_spin_moment_μB": 1.68}, "notes_on_the_results": {"notes": ["Relaxed TaFe₂: space group P6_3/mmc, 12 atoms in the primitive cell, 13.25 Å³ per atom, 12.22 g/cm³", "Neighbours: Ta has 12 Fe (9 at 2.82 and 3 at 2.84 Å) and 4 Ta at 2.96 Å. Fe1 has 6 Fe at 2.43 Å and 6 Ta at 2.82 Å [icosahedron]. Fe2 has 6 Fe (2 at 2.37, 2 at 2.43 and 2 at 2.45 Å) and 6 Ta (4 at 2.82 and 2 at 2.84 Å) [icosahedron].", "Formation energy: −0.197 eV per atom, from bcc Ta (space group Im-3m) and ferromagnetic bcc Fe (space group Im-3m).", "Magnetism: undecided, since the lowest states are too close to rank with confidence. One has opposed spins and no net moment, and the results here are for another, which is ferrimagnetic, with a net moment of 0.93 μB per formula unit (μ₀M = 0.274 T). Spins are parallel out to 2.37 Å, and opposed in half of the Fe1–Fe2 pairs at 2.43 Å and in none of the Fe2–Fe2 pairs at 2.45 Å. The moments within atomic spheres, whose radii are about 0.4 of each atom's shortest bond and so grow with it, are Ta 0.02 and −0.13; Fe1 1.54; Fe2 1.68 and −1.33 μB.", "This is the lowest state found from 32 collinear starts. On the structure relaxed from parallel spins, rougher runs with fewer k-points give the states these energies in meV per Fe, by the share of pairs that are opposed: this order (none of Fe2–Fe2 at 2.39 Å, half of Fe1–Fe2 at 2.42 Å, none of Fe1–Fe1 at 3.94 Å and half of Fe2–Fe2 at 4.18 Å), −7.3; none of Fe2–Fe2 at 2.39 Å, half of Fe1–Fe2 at 2.42 Å, all of Fe1–Fe1 at 3.94 Å and half of Fe2–Fe2 at 4.18 Å, −3.7; parallel, 0; all of Fe2–Fe2 at 2.39 Å and all at 4.18 Å (1.5 μB on only half of the Fe), +29. With each relaxed and with the full k-points, this state lies 10.5 meV per Fe below parallel spins. The list leaves out further states, from +5.8 up.", "This order shifts atoms by up to 0.02 Å, which is averaged out in the structure above.", "Band gap (revPBE): none, so it is a metal. The density of states at the Fermi level, averaged over about 0.1 eV, is 1.11 per eV per atom. Its spin polarisation is 0%."]}, "run_times": {"this_calculation": ["revPBE single point, 15 runs (12 atoms): from 6 s (320 k-points, light settings) to 30 s (320 k-points, spin-polarised, light settings) on 4 vCPUs (AMD EPYC), summing to 3.9 min.", "revPBE single point, 6 runs (spin-polarised): from 8 s (24 atoms, 160 k-points, light settings) to 43 s (12 atoms, 700 k-points) on 16 vCPUs, summing to 2.4 min.", "revPBE relaxation, 7 runs (spin-polarised): from 10 s (12 atoms, 320 k-points, 8 steps) to 64 s (12 atoms, 320 k-points, 6 steps) on 16 vCPUs, summing to 3.3 min.", "revPBE single point, 16 runs (spin-polarised, light settings): from 21 s (12 atoms, 320 k-points) to 7.0 min (24 atoms, 160 k-points) on 16 vCPUs, summing to 49 min.", "revPBE single point, 6 runs (12 atoms, spin-polarised, light settings): from 13 s (245 k-points) to 2.4 min (320 k-points) on 4 vCPUs (AMD EPYC), summing to 7.8 min.", "revPBE single point (12 atoms, 320 k-points, spin-polarised, light settings): 1.8 min on 32 vCPUs (Intel Xeon).", "revPBE single point, with its SCF unconverged, 2 runs (12 atoms, 320 k-points, spin-polarised, light settings): 5.5 to 6.2 min each on 4 vCPUs (AMD EPYC).", "revPBE single point with band energies (12 atoms, 700 k-points, bands at 138 k-points, spin-polarised): 35 s on 16 vCPUs (Intel Xeon).", "Together these used 17 vCPU-hours."]}}